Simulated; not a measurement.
{"formula": "NaP", "space_group": "P2_12_12_1", "property": "effective masses", "method": {"name": "r²SCAN without spin–orbit coupling or phonons, as the bare bands' conductivity masses, averaged over each edge's carriers at 300 K", "program": "The DFT code and BoltzTraP2 26.3.1", "known_error": "In our tests against HSE06 with spin–orbit coupling, r²SCAN's mean masses were 8% off for the electrons of 12 semiconductors and 13% off for the holes of nine, which were mostly too light."}, "notes": ["A carrier's mass is the harmonic mean over directions.", "The distance to the next band is the least at one k-point, among the states within 0.1 eV of the edge.", "Coordinates of k are in the reciprocal axes of the conventional cell.", "The remaining notes are on the crystal's structure and ground state.", "The gap in r²SCAN is typically 20 to 30% too narrow, by our tests."], "values": {"electron_mass_mₑ": 0.5, "electron_masses_by_direction_mₑ": {"along a": 0.26, "along c": 0.6, "along b": 1.8}, "electron_density_of_states_mass_mₑ": 0.62, "effective_density_of_conduction_states_at_300_K_per_cm3": 1.2e+19, "conduction_bottom_at": "Γ", "distance_to_the_next_conduction_band_eV": 0.36, "hole_mass_mₑ": 0.87, "hole_masses_by_direction_mₑ": {"along a": 0.6, "along c": 0.83, "along b": 1.7}, "hole_density_of_states_mass_mₑ": 1.3, "effective_density_of_valence_states_at_300_K_per_cm3": 3.8e+19, "valence_top_at": "near k = (0, 0.2, 0)", "distance_to_the_next_valence_band_eV": 0.37}, "structure": {"cell": {"a": 5.605, "b": 6.02, "c": 10.084}, "sites": [["Na", "4a", 0.1149, 0.1125, 0.4185], ["Na", "4a", 0.1557, 0.3349, 0.7843], ["P", "4a", 0.1121, 0.5566, 0.5338], ["P", "4a", 0.1543, 0.1798, 0.1166]], "relaxed_in": "r²SCAN", "starting_structure": "a measured one from the Crystallography Open Database"}, "ground_state": {"method": "r²SCAN", "program": "dft", "energy_above_hull_meV_per_atom": 0, "magnetic_order": "none"}, "run_times": {"this_property": ["r²SCAN single point with band energies, 6 runs (16 atoms, 36 k-points): from 7 s (bands at 36 k-points) to 30 s (bands at 320 k-points) on 16 vCPUs (AMD EPYC), summing to 1.7 min.", "r²SCAN single point with band energies (16 atoms, 36 k-points, bands at 1 k-point): 8 s on 4 vCPUs (AMD EPYC).", "BoltzTraP2, band interpolation and Boltzmann transport (16 atoms, 5 bands, 522 irreducible k-points): 11 s on 4 vCPUs (AMD EPYC).", "Together these used 29 vCPU-minutes."]}}